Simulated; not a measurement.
{"formula": "LuPO4", "space_group": "I4_1/amd", "property": "the elastic constants, and the bulk, shear and Young's moduli", "method": {"name": "small strains, starting from the crystal as relaxed in r²SCAN", "program": "VASP 6.6.1", "run_in": "r²SCAN", "as_run": ["VASP strained the relaxed crystal, in r²SCAN."], "in_general": "The cell is strained slightly along each independent direction, its atoms are relaxed, and the elastic constants are read from the stresses, in the ground state's own method and magnetic order. The moduli are Hill's means for a dense polycrystal at 0 K. They say how a perfect crystal gives at first, and nothing of when it yields or breaks. Our DFT code, VASP or ABINIT gives the forces and stresses, and our own scripts fit the constants to them. Outside our DFT code they also relax the atoms, and they correct VASP's stress for its cutoff."}, "notes": ["VASP strained the relaxed crystal, in r²SCAN."], "caution": "Some of these results are doubtful; see the notes after them.", "values": {"bulk_modulus_in_GPa": 162, "shear_modulus_in_GPa": 75, "Young's_modulus_in_GPa": 194}, "structure": {"origin_choice": 2, "cell": {"a": 6.809, "c": 5.961}, "sites": [["Lu", "4a", 0, 0.75, 0.125], ["P", "4b", 0, 0.25, 0.375], ["O", "16h", 0, 0.0737, 0.2134]], "relaxed_in": "r²SCAN", "starting_structure": "a measured one from the Crystallography Open Database"}, "notes_on_the_results": {"notes": ["Elastic constants in GPa (atoms relaxed under strains of about 1%, x along a and y in the plane of a and b): C₁₁ = 305, C₁₂ = 31.1, C₁₃ = 106, C₃₃ = 399, C₄₄ = 85.9, C₆₆ = 22.6.", "A polycrystal, by Hill's mean: bulk modulus 162 GPa, shear modulus 74.8 GPa, Young's modulus 194 GPa, Poisson's ratio 0.30. The crystal is so anisotropic that the mean is only a rough guide, since Reuss's and Voigt's bounds put the shear modulus between 59.7 and 90.0 GPa."]}, "run_times": {"this_calculation": ["The learned potential PET-OMat, finite-difference Hessian to precondition DFT's relaxation, 4 runs (12 atoms): 10 to 14 s each on 4 vCPUs (Intel Xeon), summing to 48 s.", "VASP, r²SCAN relaxation in a fixed cell for the elastic constants, 4 runs (12 atoms, 5×5×5 k-mesh): from 5.4 min to 8.9 min (both of those: 3 steps) on 16 vCPUs (AMD EPYC), summing to 31 min.", "Together these used 8.4 vCPU-hours."]}}